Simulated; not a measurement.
{"formula": "Ba2RhPdGe", "space_group": "P4/nmm", "property": "optical response and colour of a metal", "method": {"name": "r²SCAN", "program": "dft", "known_error": "In our tests on 21 metals, its reflectance near 633 nm missed the measured one by 4 percentage points in the median, but by 19 to 28 in copper, TiN and AuAl₂, and in an earlier test by 38 in VN."}, "notes": ["The spectrum is that of independent particles, without local fields or spin–orbit coupling. The free electrons' damping isn't calculated, but taken as 0.1 eV. The transitions between bands are smeared by 0.1 eV, and their lifetimes, which would smooth peaks and dips, are left out.", "A reflectance is a flat surface's at normal incidence, and the colour is that of its mirror reflection in daylight. They and ε are means over polarisations. The film is free-standing and has that mean ε, and the sunlight is AM1.5G. The sphere is far smaller than the wavelength, and a value for a range is a mean over photon energy. The dip is the lowest clear local minimum from 390 to 750 nm, and its place is only rough.", "The lowest plasmon is taken as the first energy at which ε₁ rises through zero with an ε₂ under 2, or under 5 if that zero is sharp. The strongest peak of energy loss can lie far higher. Over 8 eV ε₁ often grazes zero, so the plasmon can be many eV wide, and another zero could have counted. Its energy hasn't been tested against measurement."], "structure": {"origin_choice": 2, "cell": {"a": 4.356, "c": 15.471}, "sites": [["Ba", "2c", 0.25, 0.25, 0.1757], ["Ba", "2c", 0.25, 0.25, 0.5972], ["Rh", "2a", 0.75, 0.25, 0], ["Pd", "2c", 0.25, 0.25, 0.3829], ["Ge", "2c", 0.25, 0.25, 0.9215]], "relaxed_in": "r²SCAN", "starting_structure": "a calculated one from the Alexandria database"}, "values": {"unscreened_plasma_energy_of_free_electrons_eV": 2.27, "least_unscreened_plasma_energy_over_polarisations_eV": 1.24, "polarisation_of_plasmon_and_onset": "across c", "lowest_plasmon_eV": 8.99, "interband_onset_eV": null, "reflectance_percent": {"450 nm": 42, "550 nm": 40, "633 nm": 41, "650 nm": 40}, "permittivity_at_633_nm": {"ε1": 4.0, "ε2": 12}, "dip_in_reflectance": {"wavelength_nm": 520, "reflectance_percent": 37}, "interband_ε2": {"0.5 eV": 31, "0.75 eV": 21, "1 eV": 16, "1.25 eV": 19, "1.5 eV": 15, "2 eV": 12, "3 eV": 10, "5 eV": 4.6}, "colour_CIELAB": {"L*": 69, "a*": 4, "b*": -1, "C*": 4}, "sunlight_absorbed_by_an_opaque_piece_percent": 55, "daylight_through_a_10_nm_film_percent": 38, "width_of_hyperbolic_range_eV": 0.0, "absorption_of_a_small_sphere_in_water_um2_per_um3": {"400 to 700 nm": 18, "700 to 1350 nm": 7.9}, "mean_interband_ε2_from_800_to_2500_nm": 19}, "ground_state": {"method": "r²SCAN", "program": "dft", "energy_above_hull_meV_per_atom": 52, "magnetic_order": "none"}, "notes_on_the_results": {"notes": ["The free electrons' plasma energy is 2.27 eV (2.6 across c and 1.2 along c). The plasmon is given for light polarised across c, where the crystal conducts best. That polarisation's ε₁ first rises through zero at 0.83 eV, but with an ε₂ of 19 that is too damped to count as a plasmon. The lowest zero that is sharp, or has little loss, is the plasmon at 8.99 eV.", "For light polarised across c, the ε₂ of the transitions between bands is already over 1 at 0.3 eV, the lowest energy that is looked at, so no onset is given. A clear window, in which it stays under 1 just above the plasmon, is looked for only where the plasmon lies under 5 eV.", "At 633 nm, depending on the polarisation, it reflects 43% across c and 35% along c, a contrast of 8 points.", "The absorption of a small sphere of it in water has no strong, clear peak between 0.5 and 5 eV, but rises to 91 μm² per μm³ by 5 eV. The sphere's plasmon needs ε₁ near −3.5 and a small ε₂.", "From 2.69 eV to 4.83 eV, ε₁ is negative for one polarisation and positive for another, and that is the widest of several such stretches. But to count as hyperbolic it has to be larger in size than ε₂ in both, and no such range is 0.05 eV wide. Within that stretch it comes nearest at 3.96 eV, where ε is −2.3 + 6.1i across c and 3.0 + 7.4i along c."]}, "run_times": {"this_property": ["r²SCAN single point with independent-particle optics (10 atoms, 196 k-points, 98-point k-mesh for the optics, 190 bands, k·p interpolation between the k-points): 1.8 min on 4 vCPUs (AMD EPYC)."]}}